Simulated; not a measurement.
{"formula": "Cu3Nb2O8", "space_group": "P-1", "property": "surface energy and band edges", "of": {"face": "(1 1 2)", "termination": "O, with O at 1.07 Å beneath it as cut"}, "method": {"name": "r²SCAN on a slab", "program": "dft", "known_error": "Magnets with a gap are untested, and on ten faces of other crystals ionisation energies were on average 0.8 eV too low in r²SCAN and 0.4 eV off in HSE06, and up to 1.7 and 1.1 too low."}, "notes": ["The slab was started in the crystal's magnetic order, and no other was tried at the face.", "The band edges are the crystal's own, and leave out the face's states in the gap.", "The moments are sizes, for each element's outermost atoms, however deep those lie. Each is within a sphere whose radius is about 0.4 of its atom's shortest bond, so a change in that bond at the face changes the value by that alone.", "The cut isn't flat, but goes round some atoms.", "The cut breaks 11.0 Cu–O (1.94 to 2.28 Å) and 3.7 Nb–O (2.34 Å) bonds per nm², besides 3.7 Cu–O (2.76 Å) contacts, for the two new faces together.", "The slab's atoms weren't shaken in DFT, so any distortion that orders the orbitals at the face may have been missed. In our tests with a U on six faces whose ions have a choice of orbitals, shaking lowered two surface energies, by 12 and 23%.", "The slab is bare and stoichiometric. A learned potential (PET-OMat) chose its cut and starting positions, from which r²SCAN relaxed it, with its middle held. A reconstruction may have been missed.", "The remaining notes are on the crystal's structure and ground state.", "r²SCAN can choose the wrong magnetic order, or give one to a crystal that really has none."], "caution": "The crystal's structure or ground state is in some doubt; see the notes after the results.", "structure": {"cell": {"a": 5.185, "b": 5.467, "c": 6.037, "alpha": 73.09, "beta": 82.55, "gamma": 66.14}, "sites": [["Cu", "1a", 0, 0, 0], ["Cu", "2i", 0.4614, 0.0685, 0.24], ["Nb", "2i", 0.2202, 0.542, 0.6537], ["O", "2i", 0.1711, 0.3112, 0.4008], ["O", "2i", 0.2384, 0.2021, 0.8987], ["O", "2i", 0.2654, 0.7448, 0.8329], ["O", "2i", 0.3621, 0.7379, 0.369]], "relaxed_in": "r²SCAN", "starting_structure": "a calculated one from the Materials Project", "slab": {"atoms": 78, "thickness_A": 16.4, "surface_cell": {"a": 5.82, "b": 9.43, "gamma": 87.3}}}, "values": {"surface_energy_J_per_m2": 0.79, "ionisation_energy_eV": 7.56, "electron_affinity_eV": 6.49, "gap_at_face_eV": 0.67, "filled_surface_states_above_valence_top_eV": 0.13, "empty_surface_states_below_conduction_bottom_eV": 0.27, "tensile_surface_stress_averaged_over_directions_N_per_m": 0.2, "outer_atoms_move_out_from_slab_middle_A": {"O": 0.12}, "moment_within_spheres_of_topmost_atoms_μB": {"Cu": 0.63}, "their_moment_within_spheres_in_the_crystal_μB": {"Cu": 0.66}}, "ground_state": {"method": "r²SCAN", "program": "dft", "energy_above_hull_meV_per_atom": 28, "magnetic_order": "antiferromagnetic"}, "notes_on_the_results": {"notes": ["A calculation of the band edges in HSE06 failed, since the slab's spins changed in one of its runs.", "The remaining notes are on the crystal's structure and ground state.", "Without a U, the gap in r²SCAN of a compound with moments on an open d shell can be several times too narrow."]}, "run_times": {"this_property": ["The learned potential PET-OMat, first guess at the structure, which DFT may not use (26 atoms): 11 s on 4 vCPUs (AMD EPYC).", "The learned potential PET-OMat, screening and relaxations of candidate slabs, 5 runs: from 8 s (at most 96 atoms) to 10 min (at most 198 atoms, 9 faces) on 16 vCPUs (Intel Xeon), summing to 19 min.", "r²SCAN relaxation in a fixed cell, 4 runs (spin-polarised, cell with vacuum): from 4.5 min (52 atoms, 6 k-points, 6 steps) to 34 min (78 atoms, 12 k-points, 5 steps) on 16 vCPUs (AMD EPYC), summing to 67 min.", "r²SCAN relaxation in a fixed cell, 2 runs (4 k-points, spin-polarised, cell with vacuum): 78 min (260 atoms, 5 steps) and 88 min (182 atoms, 8 steps) on 32 vCPUs (AMD EPYC).", "r²SCAN single point, 9 runs (spin-polarised): from 30 s (26 atoms, 60 k-points) to 7.8 min (78 atoms, 12 k-points, cell with vacuum) on 16 vCPUs (AMD EPYC), summing to 31 min.", "r²SCAN single point, 2 runs (9 k-points, spin-polarised, cell with vacuum): 12 min (182 atoms) and 48 min (260 atoms) on 32 vCPUs.", "r²SCAN single point with band energies, 3 runs (spin-polarised): from 29 s (26 atoms, 32 k-points, bands at 1 k-point) to 21 min (78 atoms, 15 k-points, bands at 22 k-points, cell with vacuum) on 16 vCPUs (AMD EPYC), summing to 40 min.", "r²SCAN single point with band energies (260 atoms, 9 k-points, bands at 14 k-points, spin-polarised, cell with vacuum): 1.7 h on 32 vCPUs (Intel Xeon).", "HSE06 single point with band energies (26 atoms, 32 k-points, bands at 6 k-points, spin-polarised): 11 min on 16 vCPUs (AMD EPYC).", "HSE06 single point, 2 runs (52 atoms, 6 k-points, spin-polarised, cell with vacuum): 53 to 56 min each on 16 vCPUs (AMD EPYC).", "Together these used 248 vCPU-hours.", "These runs were for 3 cuts of its faces together."]}}